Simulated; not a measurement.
{"material": "amorphous Si₀.₈Ti₀.₂O₁.₇₁N₀.₁₉ on GaSb", "family": "amorphous insulators on silicon, germanium and other cubic channels", "design": {"channel": "GaSb", "host": "Si", "guest": "Ti", "share": 0.2, "nitrogen": 0.1}, "what": "one cell of amorphous Si₀.₈Ti₀.₂O₁.₇₁N₀.₁₉", "formula": "Ti8N8O68Si32", "method": "Quenched from the melt with the learned potential PET-MAD, which also gave the vibrations, and relaxed with its cell in r²SCAN (our DFT code). The gap with vibrations is from one snapshot, so its difference from the gap at rest is noisy. A gap is at Γ. It passes over one filled level for every 20 anions, and up to as many empty ones that are spread over fewer than ten atoms. The optical permittivity is from r²SCAN in VASP.", "check_against_measurements": {"summary": "This method failed its check, against internal photoemission from one group on 12 channels and photoemission from seven groups on silicon. Between channels, a change in the insulator's conduction edge over the channel's valence edge was 0.68 eV off (root mean square), where 0.5 was allowed and predicting no change gives 0.70. A change of insulator was 0.69 eV off for electrons, against 0.64, and 0.87 for holes, against 0.92. Without silica, both were about twice as far off as predicting no change. Against internal photoemission, the conduction edges of insulators other than silica lay 0.5 eV too low on silicon, on average, and 0.5 eV too high on germanium. Barriers for holes were 0.7 eV too high on average, and Al₂O₃'s and HfO₂'s on silicon 0.9 to 2.3 eV too high. Nine of the alloy channels weren't compared, SiGe among them. The channel's gap, which the barrier for electrons subtracts, is unchecked, as are the density, the permittivity and the bonds.", "properties": {}}, "caveats": ["By our own rule, a cell is partly crystallised if its cations' strongest Bragg peak is over half a perfect crystal's. Glassy ones have 0.15 to 0.4 of it, and some lie between.", "The hybrid's gaps of these glasses can miss those of real films by about 2 eV either way. Silica's is 9.9 eV against a measured 8.9 (Afanas'ev and Stesmans, 2000)."], "quench_ps": 13.8, "partly_crystallised": false, "density_g_cm3": 2.399, "optical_permittivity_zz": 2.699, "gap_ev": {"r2scan": 4.114, "hse06": 5.327, "dielectric_dependent_pbe0": 7.306, "dielectric_dependent_pbe0_with_vibrations": 6.796}, "cations": {"Si": {"anions_around": 4.0, "median_bond_angstrom": 1.626}, "Ti": {"anions_around": 4.5, "median_bond_angstrom": 1.856}}, "largest_force_left_ev_angstrom": 0.049, "structure_from_learned_potential": {"lattice_angstrom": [[11.964, 0.0, 0.0], [0.0, 11.964, 0.0], [0.0, 0.0, 11.964]], "sites_fractional": [["N", 0.7399, 0.9582, 0.8593], ["O", 0.536, 0.2532, 0.6398], ["N", 0.4673, 0.4274, 0.507], ["O", 0.0751, 0.7737, 0.2257], ["O", 0.3891, 0.2108, 0.8483], ["O", 0.5538, 0.4831, 0.1436], ["O", 0.9544, 0.616, 0.1223], ["Ti", 0.9624, 0.0396, 0.5938], ["O", 0.5769, 0.2626, 0.3517], ["O", 0.5301, 0.6962, 0.1858], ["O", 0.8568, 0.2845, 0.1176], ["N", 0.6876, 0.7925, 0.6688], ["O", 0.2805, 0.3237, 0.6962], ["O", 0.2611, 0.6777, 0.2213], ["Si", 0.2233, 0.446, 0.9759], ["O", 0.1494, 0.7528, 0.0235], ["Si", 0.5425, 0.5212, 0.831], ["Si", 0.2947, 0.9863, 0.6031], ["O", 0.0087, 0.3563, 0.366], ["O", 0.3235, 0.0961, 0.6766], ["O", 0.2095, 0.2831, 0.1773], ["Ti", 0.0214, 0.2008, 0.3512], ["Ti", 0.4444, 0.3113, 0.3996], ["Si", 0.4998, 0.5558, 0.4519], ["Si", 0.6521, 0.1567, 0.3894], ["O", 0.8881, 0.4551, 0.9837], ["Si", 0.1877, 0.7721, 0.1518], ["O", 0.332, 0.0354, 0.3006], ["O", 0.8215, 0.9769, 0.6018], ["Si", 0.4534, 0.2019, 0.9664], ["Si", 0.2337, 0.2085, 0.07], ["Si", 0.0423, 0.7686, 0.936], ["O", 0.8805, 0.7568, 0.2864], ["O", 0.0384, 0.9085, 0.6251], ["O", 0.5838, 0.5334, 0.3495], ["O", 0.1838, 0.4673, 0.2913], ["Si", 0.754, 0.7279, 0.3162], ["O", 0.3816, 0.374, 0.2792], ["N", 0.4578, 0.4546, 0.7359], ["O", 0.6608, 0.8432, 0.0667], ["Ti", 0.8704, 0.2332, 0.7706], ["O", 0.168, 0.1742, 0.3528], ["Si", 0.7437, 0.4608, 0.7261], ["N", 0.9777, 0.2622, 0.9062], ["O", 0.726, 0.6225, 0.2314], ["Si", 0.535, 0.9712, 0.509], ["O", 0.3542, 0.8232, 0.3487], ["O", 0.9684, 0.1245, 0.2286], ["O", 0.0935, 0.8187, 0.8218], ["Si", 0.586, 0.8225, 0.1765], ["Si", 0.0725, 0.4745, 0.3727], ["Si", 0.8757, 0.3188, 0.9882], ["Si", 0.703, 0.6935, 0.7696], ["O", 0.7402, 0.7055, 0.4494], ["O", 0.3576, 0.16, 0.0572], ["O", 0.2684, 0.5427, 0.6367], ["O", 0.6593, 0.4494, 0.8355], ["Si", 0.2695, 0.4022, 0.2116], ["O", 0.6729, 0.8308, 0.281], ["O", 0.1715, 0.167, 0.8058], ["Si", 0.271, 0.1048, 0.4], ["Si", 0.3144, 0.4532, 0.7278], ["O", 0.5892, 0.0319, 0.6231], ["O", 0.4774, 0.532, 0.9478], ["O", 0.1057, 0.5067, 0.5012], ["O", 0.3616, 0.1943, 0.4479], ["Si", 0.5303, 0.3905, 0.6286], ["Si", 0.1203, 0.8254, 0.6891], ["O", 0.4825, 0.9103, 0.1897], ["O", 0.4086, 0.9498, 0.5423], ["O", 0.9397, 0.8423, 0.9857], ["O", 0.5525, 0.6434, 0.5415], ["O", 0.5884, 0.8532, 0.4845], ["Ti", 0.705, 0.1077, 0.9132], ["O", 0.6588, 0.4328, 0.6226], ["Si", 0.1762, 0.6083, 0.5585], ["O", 0.5773, 0.6465, 0.7958], ["Ti", 0.8326, 0.1433, 0.1699], ["N", 0.9655, 0.145, 0.699], ["O", 0.2153, 0.6862, 0.4529], ["Ti", 0.7826, 0.8581, 0.9702], ["O", 0.3942, 0.606, 0.3852], ["O", 0.9961, 0.6417, 0.9108], ["O", 0.9701, 0.1203, 0.4616], ["O", 0.1348, 0.13, 0.0224], ["O", 0.1046, 0.4888, 0.0198], ["Si", 0.9793, 0.6793, 0.2396], ["O", 0.2606, 0.4828, 0.852], ["N", 0.7207, 0.1451, 0.7467], ["Si", 0.2928, 0.2005, 0.754], ["O", 0.245, 0.8825, 0.6724], ["Si", 0.646, 0.7449, 0.5402], ["O", 0.7416, 0.1343, 0.2933], ["O", 0.8472, 0.3772, 0.719], ["O", 0.7028, 0.1837, 0.5137], ["O", 0.2044, 0.305, 0.9647], ["O", 0.7723, 0.2579, 0.9207], ["Si", 0.3037, 0.6974, 0.3509], ["Si", 0.4616, 0.4486, 0.0519], ["Si", 0.6408, 0.1654, 0.6342], ["Si", 0.9818, 0.5496, 0.0082], ["O", 0.7789, 0.5912, 0.7194], ["Si", 0.5962, 0.5823, 0.2241], ["O", 0.2178, 0.0273, 0.4989], ["N", 0.3185, 0.4555, 0.084], ["O", 0.7861, 0.0636, 0.0482], ["O", 0.1161, 0.6975, 0.6406], ["O", 0.7606, 0.7357, 0.8844], ["O", 0.5644, 0.053, 0.4069], ["Ti", 0.7195, 0.9535, 0.7032], ["Si", 0.3601, 0.9146, 0.248], ["O", 0.5587, 0.1202, 0.9563], ["O", 0.4921, 0.3232, 0.0107], ["Si", 0.1019, 0.2084, 0.9121], ["O", 0.2618, 0.8857, 0.1579], ["O", 0.003, 0.581, 0.3283]]}, "structure_after_r2scan": {"lattice_angstrom": [[12.238, -0.138, 0.085], [-0.138, 11.744, -0.183], [0.085, -0.183, 11.957]], "sites_fractional": [["N", 0.7451, 0.9699, 0.8528], ["O", 0.5312, 0.2537, 0.6382], ["N", 0.4641, 0.4271, 0.5057], ["O", 0.0808, 0.7799, 0.2421], ["O", 0.3816, 0.2108, 0.8412], ["O", 0.5534, 0.4779, 0.1415], ["O", 0.9661, 0.6165, 0.1341], ["Ti", 0.9573, 0.0337, 0.5931], ["O", 0.5696, 0.2597, 0.3535], ["O", 0.5403, 0.6947, 0.1846], ["O", 0.8606, 0.2801, 0.1229], ["N", 0.6851, 0.795, 0.6672], ["O", 0.2809, 0.3294, 0.6937], ["O", 0.2563, 0.6767, 0.2255], ["Si", 0.2266, 0.45, 0.9772], ["O", 0.1417, 0.763, 0.0341], ["Si", 0.5434, 0.5258, 0.8328], ["Si", 0.2923, 0.9818, 0.5978], ["O", 0.0212, 0.346, 0.365], ["O", 0.3162, 0.1005, 0.6649], ["O", 0.2092, 0.2793, 0.1733], ["Ti", 0.0256, 0.1865, 0.3458], ["Ti", 0.4377, 0.3088, 0.396], ["Si", 0.4957, 0.5557, 0.4487], ["Si", 0.644, 0.1561, 0.3908], ["O", 0.8962, 0.4546, 0.9936], ["Si", 0.188, 0.7756, 0.1606], ["O", 0.3496, 0.0364, 0.3], ["O", 0.8164, 0.9768, 0.5912], ["Si", 0.4457, 0.1977, 0.9567], ["Si", 0.2301, 0.205, 0.0617], ["Si", 0.0402, 0.7769, 0.9447], ["O", 0.8859, 0.7505, 0.2998], ["O", 0.0318, 0.9068, 0.636], ["O", 0.5812, 0.5339, 0.3476], ["O", 0.1901, 0.4658, 0.2927], ["Si", 0.7582, 0.7253, 0.3164], ["O", 0.3823, 0.3703, 0.2742], ["N", 0.4587, 0.4617, 0.7347], ["O", 0.6681, 0.8459, 0.0642], ["Ti", 0.8655, 0.237, 0.7722], ["O", 0.1651, 0.1439, 0.3319], ["Si", 0.7384, 0.4624, 0.7232], ["N", 0.9758, 0.2596, 0.9062], ["O", 0.7285, 0.6169, 0.2299], ["Si", 0.5308, 0.9677, 0.5131], ["O", 0.3647, 0.8212, 0.3474], ["O", 0.956, 0.1108, 0.2289], ["O", 0.0935, 0.8228, 0.8295], ["Si", 0.5973, 0.8228, 0.1759], ["Si", 0.0814, 0.4694, 0.3754], ["Si", 0.88, 0.3164, 0.9948], ["Si", 0.7047, 0.7008, 0.7699], ["O", 0.7351, 0.7031, 0.4479], ["O", 0.3499, 0.1546, 0.0458], ["O", 0.2728, 0.551, 0.6419], ["O", 0.655, 0.4508, 0.8327], ["Si", 0.2726, 0.3994, 0.2103], ["O", 0.6857, 0.8314, 0.2774], ["O", 0.1657, 0.1714, 0.7967], ["Si", 0.2698, 0.0968, 0.3918], ["Si", 0.3182, 0.4606, 0.7291], ["O", 0.5871, 0.0317, 0.6257], ["O", 0.4788, 0.5346, 0.9503], ["O", 0.1165, 0.5019, 0.5039], ["O", 0.3431, 0.2011, 0.4465], ["Si", 0.5277, 0.3934, 0.6254], ["Si", 0.1158, 0.8264, 0.6956], ["O", 0.4948, 0.9089, 0.1907], ["O", 0.4087, 0.9398, 0.5506], ["O", 0.9399, 0.8552, 0.9905], ["O", 0.5474, 0.6442, 0.5419], ["O", 0.5888, 0.8522, 0.4828], ["Ti", 0.6978, 0.1141, 0.9102], ["O", 0.6556, 0.4334, 0.6194], ["Si", 0.1818, 0.6095, 0.5631], ["O", 0.5829, 0.6539, 0.8057], ["Ti", 0.8258, 0.1378, 0.1721], ["N", 0.9545, 0.1452, 0.6973], ["O", 0.2239, 0.6894, 0.4601], ["Ti", 0.7878, 0.8754, 0.9705], ["O", 0.3933, 0.6019, 0.3811], ["O", 0.994, 0.6463, 0.9209], ["O", 0.9799, 0.1128, 0.4624], ["O", 0.1305, 0.127, 0.0124], ["O", 0.1107, 0.4955, 0.0195], ["Si", 0.9882, 0.6793, 0.2541], ["O", 0.2666, 0.489, 0.8554], ["N", 0.7145, 0.154, 0.7464], ["Si", 0.2873, 0.2044, 0.7478], ["O", 0.2371, 0.8847, 0.6728], ["Si", 0.643, 0.7446, 0.5389], ["O", 0.732, 0.1315, 0.2934], ["O", 0.84, 0.3793, 0.7176], ["O", 0.6972, 0.1859, 0.5135], ["O", 0.2018, 0.3064, 0.9623], ["O", 0.7745, 0.2604, 0.9268], ["Si", 0.3063, 0.696, 0.3525], ["Si", 0.4602, 0.4481, 0.0506], ["Si", 0.6361, 0.1694, 0.6347], ["Si", 0.9891, 0.5522, 0.0159], ["O", 0.7757, 0.5949, 0.7182], ["Si", 0.5997, 0.579, 0.2227], ["O", 0.2239, 0.0118, 0.4877], ["N", 0.3201, 0.4562, 0.0845], ["O", 0.7779, 0.0601, 0.0464], ["O", 0.1136, 0.6957, 0.6443], ["O", 0.7685, 0.7511, 0.8784], ["O", 0.5558, 0.0515, 0.412], ["Ti", 0.7186, 0.9581, 0.6986], ["Si", 0.3737, 0.9117, 0.2472], ["O", 0.5494, 0.1168, 0.9434], ["O", 0.4866, 0.3207, 0.0045], ["Si", 0.0983, 0.2088, 0.9069], ["O", 0.2736, 0.8833, 0.1611], ["O", 0.0132, 0.5779, 0.3374]]}, "run_times": ["r²SCAN and HSE06 on the channel's crystal in our DFT code (8 atoms): 64 s on 16 vCPUs (AMD EPYC).", "melt, quench and vibrations of the glass with PET-MAD, 6 runs (116 atoms): 2,561 to 2,648 s each on 4 vCPUs (AMD EPYC).", "r²SCAN relaxation of the glass in our DFT code, 6 runs (116 atoms): 139 to 370 s each on 16 vCPUs (Intel Xeon).", "levels of the glass in our DFT code, once with HSE06 and twice with dielectric-dependent PBE0, 6 runs (116 atoms): 276 to 743 s each on 16 vCPUs (Intel Xeon).", "melt and quench of the insulator on the channel with PET-MAD, 10 runs (274 atoms): 931 to 1,778 s each on 16 vCPUs (AMD EPYC, Intel Xeon).", "r²SCAN relaxation of the stack in our DFT code, 10 runs (274 atoms): 431 to 976 s each on 16 vCPUs (AMD EPYC, Intel Xeon)."]}